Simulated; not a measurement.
{"formula": "MnRh5Se8", "space_group": "F-43m", "property": "magnetic ordering temperature, exchange couplings and magnons", "method": {"name": "r²SCAN linear response, with a classical Monte Carlo", "program": "The DFT code and UppASD 6.0.2", "known_error": "On insulators it came within a fifth of the measured ordering temperature for 10 of 16 in our first test, but within a quarter for only 3 of 11 in a second, where it gave 0.5 to 5 times the measured one."}, "notes": ["The spins are turned slightly, with all the electrons free to relax, and the energy is mapped on E = −Σ J e·e over pairs of unit vectors, so a positive J favours parallel spins.", "The response is on a k-mesh of 125 points, with 152 empty bands and a smearing of 0.05 eV.", "Moments on 4d and 5d elements, here Rh, often shrink when they're turned far, which this model leaves out. Of the insulators on which we first tested this response against measurement, only one had such spins.", "The Curie–Weiss temperature is much rougher than an ordering temperature, and can have the wrong sign where couplings compete.", "A coupling's neighbours are the number of such pairs that an atom of its first site has, on average.", "For Cr, Mn, Fe and Ni, r²SCAN's couplings are about 1.1 to 1.7 times too strong (judging by Alaei et al., arXiv:2504.15764). Classical spins order too low, which partly hides that in the temperature.", "An element's sites are numbered as they come in the structure.", "The remaining notes are on the crystal's structure and ground state.", "r²SCAN can choose the wrong magnetic order, or give one to a crystal that really has none."], "caution": "Some of these results are doubtful; see the notes after them.", "structure": {"cell": {"a": 10.426}, "sites": [["Mn", "4a", 0, 0, 0], ["Rh", "4c", 0.25, 0.25, 0.25], ["Rh", "16e", 0.6245, 0.6245, 0.6245], ["Se", "16e", 0.386, 0.386, 0.386], ["Se", "16e", 0.8633, 0.8633, 0.8633]], "relaxed_in": "r²SCAN", "starting_structure": "a calculated one from the Alexandria database"}, "values": {"curie_temperature_K": 463, "mean_field_temperature_K": 543, "curie_weiss_temperature_K": -255, "model_keeps_the_order": true, "magnon_bandwidth_meV": 128, "mean_spins_with_what_they_induce_μB": {"Mn": 4.14, "Rh1": 2.13}, "chief_couplings": [{"pair": "Mn–Rh1", "distance_Å": 4.51, "neighbours": 4, "spins": "opposed", "J_meV": -16.9}, {"pair": "Mn–Rh1", "distance_Å": 8.64, "neighbours": 12, "spins": "opposed", "J_meV": -4.5}, {"pair": "Mn–Mn", "distance_Å": 7.37, "neighbours": 12, "spins": "parallel", "J_meV": 1.2}, {"pair": "Mn–Mn", "distance_Å": 10.43, "neighbours": 6, "spins": "parallel", "J_meV": 5.7}, {"pair": "Rh1–Rh1", "distance_Å": 7.37, "neighbours": 12, "spins": "parallel", "J_meV": 1.1}]}, "ground_state": {"method": "r²SCAN", "program": "dft", "energy_above_hull_meV_per_atom": 42, "magnetic_order": "ferrimagnetic"}, "notes_on_the_results": {"notes": ["In this calculation it is an insulator, with a gap of 0.28 eV. That is judged on a k-mesh, between whose points so narrow a gap may close.", "All of one atom's couplings add up to: Mn +148, Rh1 +132 meV. In such a sum each counts as positive where it favours this order. The model fades them out between 7 and 14 Å, and each sum is of the faded ones, though the chief couplings are given whole. In the model, parallel spins lie 116 meV per spin above this order, with the structure held.", "In the model this order is stable against every small turn, so no spiral, canting or other order lies lower.", "The order's stiffness depends on distant couplings, which fade out of the model between 7 and 14 Å, so the Monte Carlo's figure is rough. In a ferrimagnet the Curie–Weiss temperature describes only the susceptibility far above the transition, and says little about the transition itself.", "The magnons are from linear spin-wave theory without anisotropy, and the stiffness D of ħω = Dq² is 2270 meV Å². That is an exchange stiffness A of 6.4 pJ/m. But the long waves depend too much on distant couplings for that to be given as a value.", "With the same couplings, quantum spins that all had one S would have mean-field and Curie–Weiss temperatures (S + 1)/S times as large as these classical ones. But the model's moments differ in size, and if the real spins do too, no such factor holds.", "The remaining notes are on the crystal's structure and ground state.", "Calculated moments can open a gap as narrow as this crystal's in one that is really a metal, as r²SCAN's do in TaSe₂, though a real gap may also be wider.", "The ground state leaves out spin–orbit coupling, which is strong on Rh, and can change or remove the moments, and with them the order and any gap."]}, "run_times": {"this_property": ["r²SCAN single point with exchange couplings (14 atoms, 5×5×5 k-mesh, spin-polarised): 3.3 min on 16 vCPUs (Intel Xeon).", "UppASD, classical Heisenberg Monte Carlo temperature scan with the model's ground state and spin waves (2 spins and 86 couplings per cell, supercells of some thousands of spins): 23 s on 16 vCPUs (AMD EPYC).", "Together these used 58 vCPU-minutes."]}}